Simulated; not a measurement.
{"formula": "AuTeBr", "space_group": "P2_1/c", "property": "Bader charges", "method": {"name": "r²SCAN+rVV10, with Bader's analysis of the density", "program": "our DFT code", "known_error": "In our tests on over 100 crystals, our DFT code's and VASP's mean charges of an element differed by 0.01 e in the median, and by about 0.3 e at most, in perchlorates, where our DFT code's match a calculation with all the electrons."}, "notes": ["A Bader charge is not an oxidation state: in a salt it's usually smaller, and in an alloy it also counts how the atoms share the space.", "Our own script averages the atoms' charges, and gives any maximum of the density on a bond between two like atoms of a non-metal or metalloid to those atoms.", "The values leave out spin–orbit coupling.", "The remaining notes are on the crystal's structure and ground state.", "In our tests on compounds of Rh, Ir, Pd, Pt or Au with oxygen or a halogen, the gap in r²SCAN+rVV10 was typically 30 to 50% narrower than HSE06's, which may itself be too wide.", "With spin–orbit coupling a gap in r²SCAN+rVV10 is usually too narrow, so it needn't be nearer the real one than the gap without."], "values": {"mean_charges_e": {"Au": -0.03, "Te": 0.44, "Br": -0.41}, "mean_basin_volumes_Å3": {"Au": 23.0, "Te": 30.5, "Br": 33.1}}, "structure": {"cell": {"a": 6.558, "b": 7.535, "c": 7.23, "beta": 104.19}, "sites": [["Au", "4e", 0.0246, 0.1366, 0.2633], ["Te", "4e", 0.2045, 0.6297, 0.9849], ["Br", "4e", 0.3169, 0.0994, 0.095]], "relaxed_in": "r²SCAN+rVV10", "starting_structure": "a calculated one, made by putting other elements into a structure from the Materials Project or the Crystallography Open Database and relaxing it with the learned potential PET-OMat"}, "ground_state": {"method": "r²SCAN+rVV10", "program": "our DFT code", "energy_above_hull_meV_per_atom": 0, "magnetic_order": "none"}, "run_times": {"this_property": ["Our DFT code, r²SCAN+rVV10 single point with Bader charges (12 atoms, 120 k-points): 12 s on 16 vCPUs (Intel Xeon)."]}}